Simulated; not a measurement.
{"formula": "CuBr", "space_group": "P6_3/mmc", "property": "relaxed structure and formation energy", "method": {"name": "r²SCAN", "program": "dft", "known_error": "On oxides and halides in our tests, it missed measured formation enthalpies by 0.07 eV per atom and volumes by 1% on average. Its competing phases and elements may have used any of our builds. Put on one zero, their energies agreed within 0.13 meV per atom in nine of ten, but about one magnetic run in fifty ended in another state."}, "notes": ["A learned potential took the relaxation's first steps, and DFT finished it. No distortion of lower symmetry was looked for, except any that an order of spins or orbitals brings, so the crystal may be unstable against one.", "The hull is built from a list of measured and predicted phases of these elements, in the same method. Most of those were relaxed by a learned potential and then loosely by DFT, which in a few left the potential's cell as it was.", "In our tests the cohesive energies of 22 transition metals missed by 0.4 eV per atom on average, and a compound carries its elements' errors in proportion.", "The formation energy is relative to fcc Cu and solid Br₂.", "r²SCAN binds monovalent Cu in halides too weakly against divalent Cu and the metal, by 0.3 to 0.5 eV for each Cu atom in our tests against measurement. So it makes the real CuCl, CuBr and CuI unstable, and halides with less Cu too stable.", "r²SCAN puts Cu's and Ag's filled d levels too high, so such a compound's gap is typically 1 to 2 eV too narrow, and can close."], "caution": "Some of these results are doubtful; see the notes after them.", "structure": {"cell": {"a": 4.109, "c": 6.091}, "sites": [["Cu", "2b", 0, 0, 0.25], ["Br", "2c", "1/3", "2/3", 0.25]], "relaxed_in": "r²SCAN", "before_relaxation": {"source": "a calculated one from the Materials Project", "space_group": "P6_3/mmc", "cell": {"a": 4.104, "c": 6.063}, "sites": [["Cu", "2b", 0, 0, 0.25], ["Br", "2c", "1/3", "2/3", 0.25]]}}, "values": {"formation_energy_eV_per_atom": -0.287, "energy_above_hull_meV_per_atom": 91, "cohesive_energy_eV_per_atom": 2.9, "band_gap_eV": 0.83, "gap_is_direct": true, "least_direct_gap_eV": 0.83, "density_g_per_cm3": 5.35, "volume_Å3_per_atom": 22.27, "magnetic_order": "none", "dimensions_of_bonding": 3, "is_polar": false, "nearest_neighbours_Å": {"Cu–Br": 2.37}, "neighbours": {"Cu": "3 Br at 2.37 Å and 2 Cu at 3.05 Å [CuBr₃ trigonal plane]", "Br": "3 Cu at 2.37 Å"}, "lowest_mixture_of_other_formulas": [{"formula": "Cu3Br4", "space_group": "P-43m", "share_of_atoms": 0.875, "formation_energy_eV_per_atom": -0.432, "structure_is_from": "OQMD"}, {"formula": "Cu", "share_of_atoms": 0.125}], "energy_above_that_mixture_meV_per_atom": 91}, "measured": ["Measured on CuBr (phase not stated): band gap 3.07 eV (low temperature, exciton energy plus binding energy, exciton spectroscopy).", "Measured on CuBr (cubic, F-43m): band gap 2.94 eV (300 K, direct).", "Measured on CuBr (γ, cubic, F-43m): band gap 3.08 eV (direct, at low temperature).", "Measured on CuBr (zinc blende, F-43m): band gap 3.05 eV (298 K).", "Measured on CuBr (F-43m): band gap 2.94 eV (298 K).", "Measured on CuBr (F-43m): cohesive energy 2.9 eV per atom.", "Measured on CuBr (F-43m): cohesive energy 134.8 kcal/mol (298 K).", "Measured on CuBr (F-43m): density 5 g/cm³.", "Measured on CuBr (zincblende, F-43m): density 5.169 g/cm³ (single crystal, 300 K, X-ray density).", "Measured on CuBr (F-43m): density 5.05 g/cm³.", "Measured on CuBr (zincblende, F-43m): formation enthalpy -105 kJ/mol, or -0.5441 eV/atom (298 K).", "Measured on CuBr (F-43m): formation enthalpy -24.98 kcal/mol.", "Measured on CuBr (F-43m): formation enthalpy -105.02 kJ/mol (298 K).", "Measured on CuBr (F-43m): volume 23.09 Å³/atom (diffraction)."], "notes_on_the_results": {"notes": ["Through its 3 Br, Cu shares corners with 6 Cu (Cu–Br–Cu 120°).", "Another structure of this formula, one from Alexandria in space group I4/m, lies 85 meV per atom below the crystal. That structure has a formation energy of −0.372 eV per atom and 26.3 Å³ per atom, and is listed with 8 atoms in its primitive cell. On its own mesh of k-points, that structure's gap is 1.0 eV in r²SCAN.", "Another structure of this formula, a measured one (COD 9013929) in space group F-43m, lies 43 meV per atom below the crystal.", "No lower state came from starting with parallel or opposed spins.", "The band gap is direct, at Γ."]}, "run_times": {"relaxation_and_ground_state": ["r²SCAN single point, 5 runs (4 atoms): from 3 s (144 k-points, spin-polarised) to 7 s (144 k-points, spin-polarised, light settings) on 4 vCPUs (Intel Xeon), summing to 28 s.", "r²SCAN relaxation (4 atoms, 245 k-points, 5 steps): 7 s on 4 vCPUs (Intel Xeon).", "r²SCAN single point with band energies, 2 runs (4 atoms, 320 k-points): 4 s (bands at 3 k-points) and 9 s (bands at 129 k-points) on 4 vCPUs (Intel Xeon).", "Together these used 3.2 vCPU-minutes."]}}